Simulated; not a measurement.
{"material": "HfOs on 4H-SiC(000-1)", "family": "contacts to silicon carbide", "design": {"semiconductor": "4H-SiC", "face": "(000-1)", "contact": "HfOs"}, "name": "HfOs on 4H-SiC(000-1)", "semiconductor": "4H-SiC", "semiconductor_face": "(000-1)", "contact": "HfOs", "contact_structure": "relaxed from COD 1523505", "contact_space_group": "Pm-3m", "spin": "none, so any magnetic order is left out", "terminating_element": null, "segregated_element": null, "method": "Periodic cells of alternating semiconductor and contact, each with two interfaces and its own orientation of the contact, which takes the strain. The learned potential PET-MAD chose each cell's endings and arrangement. Our DFT code then relaxed all but the semiconductor's middle in r²SCAN (PAW, 480 eV). A barrier joins r²SCAN's Fermi level to the bulk's HSE06 band edges through the electrostatic potential in that middle, with spin–orbit coupling in the valence edge. It is the named face's, and the interface energy is the mean of that face's and the opposite one's. The interface energy is against the bulk semiconductor and the strained contact, whose strain energy is the learned potential's, at the chemical potentials given, which are in the middle of any range that is left free, and against the pure element for any added atoms. That with no reservoir has each cell at the potentials that favour it least, of those that the two crystals allow. A relaxation has settled once its forces are under 0.12 eV/Å and the next step promises under 0.03 eV, or once they are under 0.35 eV/Å and two steps have gained under 0.03 eV.", "check_against_measurements": {"summary": "This method failed its comparison with measurements on such contacts. Against 8 published barriers of cleanly laid or reacted contacts on bare 6H-SiC, it was 0.39 eV off (root mean square), and 0.18 eV too high on average. Seven more, on oxygen-covered 3C-SiC, were 0.71 eV too low. Over all 15, the difference between two contacts was 0.51 eV off, which is worse than the 0.41 eV of predicting none, and had the right sign in only 12 of 23 pairs that differ by 0.2 eV or more. Most compounds, and interface energies, are unchecked. The calculated gaps are 0.11 to 0.14 eV under the measured ones in Hara's thesis (Kyoto University). So these values are this method's, and aren't known to be a real contact's.", "properties": {}}, "notes": ["with one cell, the barrier is that of the arrangement found, and another search could give a different one", "on this polar face the barrier is rough, as the potential's slope in the semiconductor's middle is followed in a straight line to the face", "every interface is clean and at 0 K; the search lets the outer 3 to 4 Å of each crystal mix, which for a reactive metal can take up most or all of the contact, as that may be only 11 Å thick", "the search is short and can miss the lowest arrangement, and the barriers have no image lowering or band bending", "the k-mesh is shifted to leave out the zone's centre, so states at a band's very edge aren't sampled; a negative barrier means that the Fermi level lies in the band, and its size is rough", "VASP supplied the band edges' small steps from the k-mesh to the true extrema, and the spin–orbit shift", "the search could add or remove outer atoms, so the element that meets the contact needn't be the one that usually ends this face"], "electron_barrier_eV": 1.77, "hole_barrier_eV": 1.37, "hse06_band_gap_eV": 3.14, "interface_energy_J_per_m2": 2.33, "interface_energy_with_no_reservoir_J_per_m2": 2.62, "values_are": "means over the cells", "cells_without_a_result": 0, "barrier_standard_error_eV": 0.27, "barrier_standard_error_is": "from the 0.27 eV by which such a contact's cells usually scatter", "chemical_potentials_against_the_elements_eV": {"Si": -0.36, "C": -0.36, "Hf": -0.77, "Os": -0.77}, "cells": [{"contact_face": "(111)", "contact_strains_percent": [2.4, 2.4], "area_angstrom2": 57.4, "formula": "C56Hf19Os19Si62", "electron_barrier_eV": 1.77, "hole_barrier_eV": 1.37, "interface_energy_J_per_m2": 2.33, "rough_electron_barrier_at_the_opposite_face_eV": 0.77, "k_mesh": [4, 4, 1], "largest_force_eV_per_angstrom": 0.065, "relaxation_settled": true, "thickest_mixed_layer_angstrom": 0.0, "contact_atoms": 38, "contact_atoms_over_3.6_angstrom_from_the_semiconductors": 22, "structure_from_the_learned_potential": {"lattice_angstrom": [[6.152, 5.327, 0.0], [-7.689, 2.664, 0.0], [0.498, 0.89, 33.859]], "species": ["Hf", "Hf", "Hf", "Os", "Os", "Os", "Hf", "Hf", "Hf", "Os", "Si", "Si", "Si", "Si", "Si", "Si", "Si", "C", "C", "C", "C", "C", "C", "C", "Si", "Si", "Si", "Si", "Si", "Si", "Si", "C", "C", "C", "C", "C", "C", "C", "Si", "Si", "Si", "Si", "Si", "Si", "Si", "C", "C", "C", "C", "C", "C", "C", "Si", "Si", "Si", "Si", "Si", "Si", "Si", "C", "C", "C", "C", "C", "C", "C", "Si", "Si", "Si", "Si", "Si", "Si", "Si", "C", "C", "C", "C", "C", "C", "C", "Si", "Si", "Si", "Si", "Si", "Si", "Si", "C", "C", "C", "C", "C", "C", "C", "Si", "Si", "Si", "Si", "Si", "Si", "Si", "C", "C", "C", "C", "C", "C", "C", "Si", "Si", "Si", "Si", "Si", "Si", "Si", "C", "C", "C", "C", "C", "C", "C", "Si", "Si", "Si", "Si", "Si", "Si", "Hf", "Os", "Os", "Os", "Hf", "Hf", "Hf", "Os", "Os", "Os", "Hf", "Hf", "Hf", "Os", "Os", "Os", "Hf", "Hf", "Hf", "Os", "Os", "Os", "Hf", "Hf", "Hf", "Os", "Os", "Os"], "cartesian_positions_angstrom": [[1.552, 6.211, -14.469], [0.008, 1.769, -14.364], [-3.066, 5.326, -14.229], [-1.016, 7.134, -13.413], [2.028, 3.528, -13.411], [-2.513, 2.64, -13.406], [-0.457, 4.392, -12.62], [-5.174, 3.535, -12.621], [4.127, 5.377, -12.616], [1.544, 6.216, -11.835], [-1.643, 2.64, -10.611], [-1.461, 7.918, -10.603], [1.569, 2.769, -10.603], [-3.077, 5.333, -10.371], [0.002, 5.387, -10.199], [3.029, 5.305, -10.195], [-4.566, 2.637, -10.195], [-0.042, 3.534, -9.905], [-1.498, 0.865, -9.9], [-6.147, 3.602, -9.9], [-3.049, 3.562, -9.735], [3.069, 3.529, -9.731], [-1.556, 6.238, -9.734], [1.538, 6.219, -9.546], [-0.015, 3.544, -7.934], [-1.52, 0.884, -7.933], [-6.154, 3.572, -7.932], [-1.55, 6.236, -7.849], [3.067, 3.534, -7.847], [-3.054, 3.556, -7.849], [1.538, 6.217, -7.731], [-0.0, 1.779, -7.308], [4.601, 4.451, -7.262], [-1.524, 4.449, -7.263], [-4.615, 4.426, -7.262], [-0.016, 7.136, -7.241], [1.519, 4.412, -7.241], [-3.041, 1.776, -7.241], [0.0, 1.778, -5.372], [1.528, 4.425, -5.342], [-4.617, 4.435, -5.354], [4.61, 4.447, -5.354], [-3.057, 1.778, -5.342], [-1.531, 4.442, -5.354], [-0.009, 7.121, -5.342], [-6.156, 3.562, -4.724], [3.076, 3.55, -4.728], [-3.074, 3.555, -4.728], [-1.54, 6.218, -4.728], [-1.528, 0.889, -4.725], [-0.006, 3.546, -4.724], [1.538, 6.216, -4.734], [-6.152, 3.552, -2.832], [3.076, 3.552, -2.832], [-3.076, 3.552, -2.832], [-1.538, 6.215, -2.832], [-1.538, 0.888, -2.832], [0.0, 3.552, -2.832], [1.538, 6.215, -2.832], [-4.614, 2.664, -2.209], [-3.076, 5.327, -2.209], [-1.538, 2.664, -2.209], [0.0, 5.327, -2.209], [0.0, 0.0, -2.209], [1.538, 2.664, -2.209], [3.076, 5.327, -2.209], [-4.614, 2.664, -0.315], [-3.076, 5.327, -0.315], [-1.538, 2.664, -0.315], [0.0, 5.327, -0.315], [0.0, 0.0, -0.315], [1.538, 2.664, -0.315], [3.076, 5.327, -0.315], [-6.152, 3.552, 0.315], [3.076, 3.552, 0.315], [-3.076, 3.552, 0.315], [-1.538, 6.215, 0.315], [-1.538, 0.888, 0.315], [0.0, 3.552, 0.315], [1.538, 6.215, 0.315], [-6.152, 3.552, 2.203], [3.076, 3.552, 2.203], [-3.076, 3.552, 2.203], [-1.538, 6.215, 2.203], [-1.538, 0.888, 2.203], [0.0, 3.552, 2.203], [1.538, 6.215, 2.203], [0.0, 1.776, 2.826], [1.538, 4.44, 2.826], [-4.614, 4.44, 2.826], [4.614, 4.44, 2.826], [-3.076, 1.776, 2.826], [-1.538, 4.44, 2.826], [0.0, 7.103, 2.826], [-0.005, 1.784, 4.719], [1.529, 4.438, 4.731], [-4.614, 4.439, 4.707], [4.624, 4.438, 4.719], [-3.082, 1.766, 4.719], [-1.535, 4.446, 4.73], [0.005, 7.096, 4.731], [-6.157, 3.553, 5.327], [3.08, 3.554, 5.326], [-3.075, 3.544, 5.327], [-1.531, 6.223, 5.389], [-1.538, 0.886, 5.341], [-0.012, 3.552, 5.389], [1.542, 6.203, 5.389], [3.087, 3.551, 7.197], [-3.081, 3.537, 7.199], [-6.16, 3.559, 7.199], [-1.538, 0.885, 7.218], [-1.516, 6.223, 7.312], [-0.021, 3.563, 7.313], [1.536, 6.188, 7.313], [-3.078, 5.308, 7.8], [1.552, 2.669, 7.802], [-4.628, 2.671, 7.802], [0.007, 0.048, 7.892], [3.117, 5.292, 7.892], [-1.586, 2.641, 7.892], [-0.0, 5.325, 7.963], [1.886, 2.544, 9.633], [-3.356, 5.089, 9.631], [-4.68, 3.024, 9.634], [-0.194, 0.342, 9.8], [3.474, 5.321, 9.8], [-1.738, 2.317, 9.8], [0.004, 5.324, 10.234], [0.242, 2.618, 11.24], [-2.458, 6.465, 11.24], [-3.929, 1.559, 11.239], [-6.541, 2.709, 12.135], [-2.147, 3.631, 12.135], [2.546, 4.306, 12.137], [0.002, 5.325, 13.029], [-4.61, 4.435, 13.107], [-1.536, 0.884, 13.093], [-2.553, 6.268, 13.992], [0.461, 2.639, 13.991], [-4.055, 1.738, 13.988], [-2.052, 3.573, 14.895], [-6.643, 2.656, 14.896], [2.544, 4.414, 14.896], [-1.539, 0.882, 15.798], [-0.002, 5.329, 15.803], [-4.61, 4.437, 15.81], [-2.566, 6.216, 16.786], [0.507, 2.656, 16.77], [-4.096, 1.769, 16.718], [-2.042, 3.572, 17.667], [-6.689, 2.658, 17.67], [2.575, 4.419, 17.668], [-1.548, 0.867, 18.601], [-0.012, 5.337, 18.592], [-4.597, 4.438, 18.598]]}, "structure_relaxed_in_r2scan": {"lattice_angstrom": [[6.152, 5.327, 0.0], [-7.689, 2.664, 0.0], [0.538, 0.884, 33.781]], "species": ["Hf", "Hf", "Hf", "Os", "Os", "Os", "Hf", "Hf", "Hf", "Os", "Si", "Si", "Si", "Si", "Si", "Si", "Si", "C", "C", "C", "C", "C", "C", "C", "Si", "Si", "Si", "Si", "Si", "Si", "Si", "C", "C", "C", "C", "C", "C", "C", "Si", "Si", "Si", "Si", "Si", "Si", "Si", "C", "C", "C", "C", "C", "C", "C", "Si", "Si", "Si", "Si", "Si", "Si", "Si", "C", "C", "C", "C", "C", "C", "C", "Si", "Si", "Si", "Si", "Si", "Si", "Si", "C", "C", "C", "C", "C", "C", "C", "Si", "Si", "Si", "Si", "Si", "Si", "Si", "C", "C", "C", "C", "C", "C", "C", "Si", "Si", "Si", "Si", "Si", "Si", "Si", "C", "C", "C", "C", "C", "C", "C", "Si", "Si", "Si", "Si", "Si", "Si", "Si", "C", "C", "C", "C", "C", "C", "C", "Si", "Si", "Si", "Si", "Si", "Si", "Hf", "Os", "Os", "Os", "Hf", "Hf", "Hf", "Os", "Os", "Os", "Hf", "Hf", "Hf", "Os", "Os", "Os", "Hf", "Hf", "Hf", "Os", "Os", "Os", "Hf", "Hf", "Hf", "Os", "Os", "Os"], "cartesian_positions_angstrom": [[1.543, 6.203, -14.413], [-0.003, 1.768, -14.299], [-3.077, 5.316, -14.106], [-1.019, 7.148, -13.356], [1.992, 3.51, -13.346], [-2.511, 2.628, -13.338], [-0.491, 4.36, -12.552], [-5.209, 3.561, -12.558], [4.163, 5.364, -12.554], [1.536, 6.208, -11.793], [-1.665, 2.62, -10.598], [-1.445, 7.905, -10.584], [1.567, 2.788, -10.594], [-3.075, 5.337, -10.509], [-0.019, 5.382, -10.166], [3.038, 5.282, -10.169], [-4.559, 2.65, -10.168], [-0.053, 3.527, -9.892], [-1.495, 0.854, -9.885], [-6.147, 3.607, -9.888], [-3.045, 3.568, -9.727], [3.068, 3.514, -9.717], [-1.565, 6.239, -9.715], [1.539, 6.215, -9.568], [-0.019, 3.537, -7.928], [-1.518, 0.876, -7.925], [-6.153, 3.574, -7.926], [-1.557, 6.231, -7.85], [3.07, 3.525, -7.852], [-3.053, 3.562, -7.857], [1.537, 6.216, -7.734], [-0.0, 1.775, -7.289], [4.598, 4.447, -7.248], [-1.523, 4.446, -7.25], [-4.614, 4.421, -7.248], [-0.015, 7.132, -7.239], [1.52, 4.413, -7.241], [-3.045, 1.776, -7.243], [-0.0, 1.775, -5.367], [1.528, 4.424, -5.345], [-4.615, 4.432, -5.352], [4.608, 4.444, -5.352], [-3.056, 1.776, -5.346], [-1.53, 4.44, -5.353], [-0.01, 7.12, -5.344], [-6.155, 3.559, -4.722], [3.074, 3.548, -4.726], [-3.072, 3.552, -4.726], [-1.541, 6.216, -4.726], [-1.53, 0.886, -4.722], [-0.004, 3.544, -4.722], [1.538, 6.216, -4.735], [-6.152, 3.552, -2.832], [3.076, 3.552, -2.832], [-3.076, 3.552, -2.832], [-1.538, 6.215, -2.832], [-1.538, 0.888, -2.832], [0.0, 3.552, -2.832], [1.538, 6.215, -2.832], [-4.614, 2.664, -2.209], [-3.076, 5.327, -2.209], [-1.538, 2.664, -2.209], [0.0, 5.327, -2.209], [0.0, 0.0, -2.209], [1.538, 2.664, -2.209], [3.076, 5.327, -2.209], [-4.614, 2.664, -0.315], [-3.076, 5.327, -0.315], [-1.538, 2.664, -0.315], [0.0, 5.327, -0.315], [0.0, 0.0, -0.315], [1.538, 2.664, -0.315], [3.076, 5.327, -0.315], [-6.152, 3.552, 0.315], [3.076, 3.552, 0.315], [-3.076, 3.552, 0.315], [-1.538, 6.215, 0.315], [-1.538, 0.888, 0.315], [0.0, 3.552, 0.315], [1.538, 6.215, 0.315], [-6.152, 3.552, 2.203], [3.076, 3.552, 2.203], [-3.076, 3.552, 2.203], [-1.538, 6.215, 2.203], [-1.538, 0.888, 2.203], [0.0, 3.552, 2.203], [1.538, 6.215, 2.203], [0.0, 1.776, 2.826], [1.538, 4.44, 2.826], [-4.614, 4.44, 2.826], [4.614, 4.44, 2.826], [-3.076, 1.776, 2.826], [-1.538, 4.44, 2.826], [0.0, 7.103, 2.826], [-0.003, 1.786, 4.72], [1.528, 4.441, 4.732], [-4.613, 4.439, 4.711], [4.624, 4.438, 4.72], [-3.082, 1.769, 4.722], [-1.534, 4.448, 4.733], [0.004, 7.096, 4.734], [-6.157, 3.552, 5.323], [3.078, 3.557, 5.319], [-3.074, 3.547, 5.326], [-1.533, 6.224, 5.386], [-1.537, 0.888, 5.332], [-0.012, 3.553, 5.384], [1.543, 6.207, 5.385], [3.087, 3.55, 7.19], [-3.082, 3.544, 7.202], [-6.156, 3.56, 7.196], [-1.534, 0.888, 7.206], [-1.515, 6.219, 7.316], [-0.018, 3.566, 7.314], [1.534, 6.192, 7.315], [-3.088, 5.313, 7.807], [1.557, 2.664, 7.797], [-4.625, 2.679, 7.81], [0.008, 0.047, 7.884], [3.122, 5.295, 7.879], [-1.585, 2.643, 7.887], [0.002, 5.325, 7.96], [1.88, 2.581, 9.64], [-3.385, 5.126, 9.651], [-4.675, 3.007, 9.655], [-0.205, 0.311, 9.777], [3.478, 5.339, 9.766], [-1.699, 2.296, 9.779], [0.012, 5.323, 10.245], [0.221, 2.652, 11.245], [-2.386, 6.467, 11.257], [-3.923, 1.499, 11.236], [-6.508, 2.745, 12.113], [-2.172, 3.648, 12.109], [2.573, 4.271, 12.107], [0.023, 5.331, 13.036], [-4.592, 4.438, 13.132], [-1.511, 0.885, 13.076], [-2.526, 6.264, 13.984], [0.478, 2.65, 13.976], [-4.045, 1.735, 13.961], [-2.037, 3.572, 14.88], [-6.619, 2.66, 14.881], [2.567, 4.41, 14.881], [-1.517, 0.881, 15.775], [0.022, 5.328, 15.791], [-4.592, 4.435, 15.806], [-2.534, 6.212, 16.776], [0.531, 2.66, 16.746], [-4.077, 1.762, 16.693], [-2.019, 3.564, 17.649], [-6.665, 2.646, 17.648], [2.605, 4.418, 17.648], [-1.511, 0.846, 18.584], [-0.0, 5.327, 18.582], [-4.569, 4.443, 18.583]]}}], "notes_on_the_results": {"notes": ["the search could add or remove atoms at the chemical potentials given, as if from a reservoir, and the interface energy includes what that gained; had the two crystals been their only source, with pure elements left over, the same cells would give 2.62 J/m², or less if those elements reacted in turn"]}, "run_times": ["structure search with the learned potential PET-MAD, 2 runs (156 to 188 atoms): 999 to 1,573 s each on 16 vCPUs (AMD EPYC).", "r²SCAN relaxation in our DFT code (156 atoms): 285 s on 16 vCPUs (Intel Xeon).", "r²SCAN single point in our DFT code (156 atoms): 867 s on 16 vCPUs (Intel Xeon)."]}